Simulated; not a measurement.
{"series": "Permittivity and gap: Ruddlesden–Popper A₂HfO₄, as a (001) film at −2% biaxial strain", "what_changes": "A", "about": "These values are gathered from the members' own records, and the series may have further members that aren't given here. A pair of members is compared in the methods that have both. The methods disagree on it if two put it in opposite orders, each by more than any stated margin, and it's otherwise too close to tell if one is within that margin. Signs are counted likewise. A percentage is null where the mean size is within the margin. Agreement between methods doesn't show that they're right.", "quantities": [{"quantity": "1000 over the static permittivity normal to the film", "methods_and_checks": ["DFT in VASP at 0 K, in small ordered cells, from structures that the learned potential PET-MAD proposed. Each functional has its own relaxations. A ferroelectric cell's permittivity is that of one frozen domain. So a dopant or strain that makes it more polar can lower it here, and yet raise it at room temperature, by bringing the Curie point nearer. No such permittivity has a check against measurements. Of the checks against measurements that bear on such cells, r²SCAN+rVV10 passed 2 and missed 1, as the members' records say."], "members": [{"member": "Ba", "r²SCAN+rVV10": 49.0, "PBEsol": 44.3, "LDA": 46.1}, {"member": "Ca", "r²SCAN+rVV10": 68.9, "PBEsol": 64.3, "LDA": 65.3}, {"member": "Sr", "r²SCAN+rVV10": 72.5, "PBEsol": 69.1, "LDA": 72.3}], "agreement": {"margin": 0.6, "all methods": {"on_each_member's_sign": {"agree": 3, "disagree": 0}, "on_each_pair's_order": {"agree": 3, "disagree": 0}}, "PBEsol against r²SCAN+rVV10": {"on_each_member's_sign": {"agree": 3, "disagree": 0}, "on_each_pair's_order": {"agree": 3, "disagree": 0}, "mean_difference": -4.23, "mean_absolute_difference_as_percent_of_the_mean_size": 6.7, "mean_absolute_difference_in_changes_between_members_as_percent_of_their_mean_size": 5.5}, "LDA against r²SCAN+rVV10": {"on_each_member's_sign": {"agree": 3, "disagree": 0}, "on_each_pair's_order": {"agree": 3, "disagree": 0}, "mean_difference": -2.23, "mean_absolute_difference_as_percent_of_the_mean_size": 3.5, "mean_absolute_difference_in_changes_between_members_as_percent_of_their_mean_size": 14.5}}}, {"quantity": "1000 over the mean static permittivity", "methods_and_checks": ["DFT in VASP at 0 K, in small ordered cells, from structures that the learned potential PET-MAD proposed. Each functional has its own relaxations. A ferroelectric cell's permittivity is that of one frozen domain. So a dopant or strain that makes it more polar can lower it here, and yet raise it at room temperature, by bringing the Curie point nearer. No such permittivity has a check against measurements. Of the checks against measurements that bear on such cells, r²SCAN+rVV10 passed 2 and missed 1, as the members' records say."], "members": [{"member": "Ba", "r²SCAN+rVV10": 42.9, "PBEsol": 36.2, "LDA": 37.6}, {"member": "Ca", "r²SCAN+rVV10": 56.7, "PBEsol": 52.9, "LDA": 54.1}, {"member": "Sr", "r²SCAN+rVV10": 42.2, "PBEsol": 42.8, "LDA": 45.5}], "agreement": {"margin": 0.6, "all methods": {"on_each_member's_sign": {"agree": 3, "disagree": 0}, "on_each_pair's_order": {"agree": 2, "disagree": 1}}, "PBEsol against r²SCAN+rVV10": {"on_each_member's_sign": {"agree": 3, "disagree": 0}, "on_each_pair's_order": {"agree": 2, "disagree": 1}, "mean_difference": -3.3, "mean_absolute_difference_as_percent_of_the_mean_size": 7.8, "mean_absolute_difference_in_changes_between_members_as_percent_of_their_mean_size": 50.3}, "LDA against r²SCAN+rVV10": {"on_each_member's_sign": {"agree": 3, "disagree": 0}, "on_each_pair's_order": {"agree": 2, "disagree": 1}, "mean_difference": -1.53, "mean_absolute_difference_as_percent_of_the_mean_size": 7.9, "mean_absolute_difference_in_changes_between_members_as_percent_of_their_mean_size": 59.3}}}, {"quantity": "the permittivity between fields of ±1 MV/cm normal to the film", "methods_and_checks": ["DFT in VASP at 0 K, in small ordered cells, from structures that the learned potential PET-MAD proposed. Each functional has its own relaxations. For such cells it has no check against measurements."], "members": [{"member": "Ba", "r²SCAN+rVV10": 20.3, "PBEsol": 22.6, "LDA": 21.7}, {"member": "Ca", "r²SCAN+rVV10": 14.5, "PBEsol": 15.5, "LDA": 15.3}, {"member": "Sr", "r²SCAN+rVV10": 13.8, "PBEsol": 14.5, "LDA": 13.8}], "agreement": {"margin": 0.6, "all methods": {"on_each_member's_sign": {"agree": 3, "disagree": 0}, "on_each_pair's_order": {"agree": 3, "disagree": 0}}, "PBEsol against r²SCAN+rVV10": {"on_each_member's_sign": {"agree": 3, "disagree": 0}, "on_each_pair's_order": {"agree": 3, "disagree": 0}, "mean_difference": 1.33, "mean_absolute_difference_as_percent_of_the_mean_size": 8.2, "mean_absolute_difference_in_changes_between_members_as_percent_of_their_mean_size": 24.6}, "LDA against r²SCAN+rVV10": {"on_each_member's_sign": {"agree": 3, "disagree": 0}, "on_each_pair's_order": {"agree": 3, "disagree": 0}, "mean_difference": 0.733, "mean_absolute_difference_as_percent_of_the_mean_size": 4.5, "mean_absolute_difference_in_changes_between_members_as_percent_of_their_mean_size": 21.5}}}, {"quantity": "the gap, in eV", "methods_and_checks": ["DFT in VASP at 0 K, in small ordered cells, from structures that the learned potential PET-MAD proposed. Each functional has its own relaxations, but for the hybrids and any G₀W₀, which are on the r²SCAN+rVV10 structures. Of the checks against measurements that bear on such cells, HSE06 passed 1 and missed none, as the members' records say."], "members": [{"member": "Ba", "r²SCAN+rVV10": 3.73, "PBEsol": 3.31, "LDA": 3.23, "HSE06": 4.81, "dielectric-dependent hybrid": 5.31}, {"member": "Ca", "r²SCAN+rVV10": 5.07, "PBEsol": 4.48, "LDA": 4.43, "HSE06": 6.24, "dielectric-dependent hybrid": 6.96}, {"member": "Sr", "r²SCAN+rVV10": 4.83, "PBEsol": 4.2, "LDA": 4.19, "HSE06": 5.79, "dielectric-dependent hybrid": 6.44}], "agreement": {"margin": 0.02, "all methods": {"on_each_member's_sign": {"agree": 3, "disagree": 0}, "on_each_pair's_order": {"agree": 3, "disagree": 0}}, "PBEsol against r²SCAN+rVV10": {"on_each_member's_sign": {"agree": 3, "disagree": 0}, "on_each_pair's_order": {"agree": 3, "disagree": 0}, "mean_difference": -0.547, "mean_absolute_difference_as_percent_of_the_mean_size": 12.0, "mean_absolute_difference_in_changes_between_members_as_percent_of_their_mean_size": 15.7}, "LDA against r²SCAN+rVV10": {"on_each_member's_sign": {"agree": 3, "disagree": 0}, "on_each_pair's_order": {"agree": 3, "disagree": 0}, "mean_difference": -0.593, "mean_absolute_difference_as_percent_of_the_mean_size": 13.1, "mean_absolute_difference_in_changes_between_members_as_percent_of_their_mean_size": 10.4}, "HSE06 against r²SCAN+rVV10": {"on_each_member's_sign": {"agree": 3, "disagree": 0}, "on_each_pair's_order": {"agree": 3, "disagree": 0}, "mean_difference": 1.07, "mean_absolute_difference_as_percent_of_the_mean_size": 23.6, "mean_absolute_difference_in_changes_between_members_as_percent_of_their_mean_size": 15.7}, "dielectric-dependent hybrid against r²SCAN+rVV10": {"on_each_member's_sign": {"agree": 3, "disagree": 0}, "on_each_pair's_order": {"agree": 3, "disagree": 0}, "mean_difference": 1.69, "mean_absolute_difference_as_percent_of_the_mean_size": 37.3, "mean_absolute_difference_in_changes_between_members_as_percent_of_their_mean_size": 23.1}}}]}